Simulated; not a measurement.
{"formula": "Ti8In", "space_group": "I4/mmm", "property": "optical response and colour of a metal", "method": {"name": "r²SCAN", "program": "dft", "known_error": "In our tests on 21 metals, its reflectance near 633 nm missed the measured one by 4 percentage points in the median, but by 19 to 28 in copper, TiN and AuAl₂, and in an earlier test by 38 in VN."}, "notes": ["The spectrum is that of independent particles, without local fields or spin–orbit coupling. The free electrons' damping isn't calculated, but taken as 0.1 eV. The transitions between bands are smeared by 0.1 eV, and their lifetimes, which would smooth peaks and dips, are left out.", "A reflectance is a flat surface's at normal incidence, and the colour is that of its mirror reflection in daylight. They and ε are means over polarisations. The film is free-standing and has that mean ε, and the sunlight is AM1.5G. The sphere is far smaller than the wavelength, and a value for a range is a mean over photon energy. The dip is the lowest clear local minimum from 390 to 750 nm, and its place is only rough.", "These are the figures of the magnetic order that is given, and can change much with that order. The plasma energy and colour can be far off if the moments are false.", "The lowest plasmon is taken as the first energy at which ε₁ rises through zero with an ε₂ under 2, or under 5 if that zero is sharp. The strongest peak of energy loss can lie far higher. Over 8 eV ε₁ often grazes zero, so the plasmon can be many eV wide, and another zero could have counted. Its energy hasn't been tested against measurement."], "caution": "The crystal's structure or ground state is in some doubt; see the notes after the results.", "structure": {"cell": {"a": 8.929, "c": 4.011}, "sites": [["Ti", "8h", 0.3287, 0.3287, 0], ["Ti", "8i", 0.339, 0, 0], ["In", "2a", 0, 0, 0]], "relaxed_in": "r²SCAN", "starting_structure": "a calculated one from the Alexandria database"}, "values": {"unscreened_plasma_energy_of_free_electrons_eV": 2.15, "least_unscreened_plasma_energy_over_polarisations_eV": 2.01, "polarisation_of_plasmon_and_onset": "along c", "lowest_plasmon_eV": 16.86, "interband_onset_eV": null, "reflectance_percent": {"450 nm": 50, "550 nm": 56, "633 nm": 58, "650 nm": 59}, "permittivity_at_633_nm": {"ε1": -2.8, "ε2": 23}, "dip_in_reflectance": {"wavelength_nm": 420, "reflectance_percent": 50}, "interband_ε2": {"0.5 eV": 78, "0.75 eV": 53, "1 eV": 45, "1.25 eV": 36, "1.5 eV": 31, "2 eV": 22, "3 eV": 16, "5 eV": 5.2}, "plasmonic_quality_−ε1/ε2_at_633_nm": 0.12, "colour_CIELAB": {"L*": 79, "a*": 0, "b*": 5, "C*": 5}, "sunlight_absorbed_by_an_opaque_piece_percent": 41, "daylight_through_a_10_nm_film_percent": 22, "width_of_hyperbolic_range_eV": 0.0, "absorption_of_a_small_sphere_in_water_um2_per_um3": {"400 to 700 nm": 14, "700 to 1350 nm": 4.3}, "mean_interband_ε2_from_800_to_2500_nm": 46}, "ground_state": {"method": "r²SCAN", "program": "dft", "energy_above_hull_meV_per_atom": 33, "magnetic_order": "antiferromagnetic", "kind_of_order_is_decided_in_this_method": false}, "notes_on_the_results": {"notes": ["The free electrons' plasma energy is 2.15 eV (2.0 across c and 2.4 along c). The plasmon is given for light polarised along c, where the crystal conducts best. That polarisation's ε₁ first rises through zero at 0.41 eV, but with an ε₂ of 87 that is too damped to count as a plasmon. The lowest zero that is sharp, or has little loss, is the plasmon at 16.86 eV.", "Up to 8 eV, the mean ε₂ of the transitions between bands has a local peak of 6.8 at 6.9 eV. For light polarised along c, the ε₂ of the transitions between bands is already over 1 at 0.3 eV, the lowest energy that is looked at, so no onset is given. A clear window, in which it stays under 1 just above the plasmon, is looked for only where the plasmon lies under 5 eV.", "At 633 nm, depending on the polarisation, it reflects 59% across c and 57% along c, a contrast of 3 points by the unrounded values.", "The absorption of a small sphere of it in water has no strong, clear peak between 0.5 and 5 eV, but rises to 97 μm² per μm³ by 5 eV. The sphere's plasmon needs ε₁ near −3.5 and a small ε₂.", "From 2.54 eV to 3.23 eV, ε₁ is negative for one polarisation and positive for another, and that is the widest of several such stretches. But to count as hyperbolic it has to be larger in size than ε₂ in both, and no such range is 0.05 eV wide. Within that stretch it comes nearest at 2.69 eV, where ε is −1.4 + 16i across c and 1.4 + 16i along c.", "The remaining notes are on the crystal's structure and ground state.", "The magnetic order is undecided, since the lowest states are too close to rank with confidence. DFT often gives a metal weak moments that the real one lacks, so this one's may not be real."]}, "run_times": {"this_property": ["r²SCAN single point with independent-particle optics (9 atoms, 648 k-points, 88 empty bands, spin-polarised): 16 min on 16 vCPUs (AMD EPYC)."]}}